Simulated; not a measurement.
{"formula": "CaEuH2Br2", "space_group": "P4mm", "property": "band gap", "method": {"name": "HSE06, without phonons or spin–orbit coupling", "program": "our DFT code", "known_error": "In our tests on three rock-salt chalcogenides of divalent europium, HSE06's gap was 1 to 1.5 eV narrower than the measured one, and we have no test on its other compounds."}, "notes": ["The least direct gap is taken within one spin.", "With divalent europium this gap depends on the code: VASP's is usually about 0.3 eV narrower than our DFT code's.", "HSE06 with spin–orbit coupling isn't set up here for magnets.", "The remaining notes are on the crystal's structure and ground state.", "r²SCAN can make the volume of a compound of divalent Eu 5% too small.", "r²SCAN puts europium's filled 4f states too high, so the real gap may be much wider than r²SCAN's.", "r²SCAN can choose the wrong magnetic order, or give one to a crystal that really has none."], "caution": "The crystal's structure or ground state is in some doubt; see the notes after the results.", "structure": {"cell": {"a": 3.98, "c": 7.706}, "sites": [["Ca", "1a", 0, 0, 0], ["Eu", "1b", 0.5, 0.5, 0.3433], ["H", "2c", 0.5, 0, 0.1653], ["Br", "1a", 0, 0, 0.5108], ["Br", "1b", 0.5, 0.5, 0.8386]], "relaxed_in": "r²SCAN", "starting_structure": "a calculated one from the Open Quantum Materials Database"}, "values": {"band_gap_eV": 2.77, "gap_type": "indirect", "valence_top_at": "X", "conduction_bottom_at": "Z", "least_direct_gap_eV": 2.83, "least_direct_gap_at": "Z", "band_gap_with_spin_orbit_eV": null}, "ground_state": {"method": "r²SCAN", "program": "our DFT code", "energy_above_hull_meV_per_atom": 11, "band_gap_eV": 0.95, "magnetic_order": "ferromagnetic", "kind_of_order_is_decided_in_this_method": false}, "notes_on_the_results": {"notes": ["Both edges belong to the majority spin.", "The remaining notes are on the crystal's structure and ground state.", "The magnetic order is undecided, since the lowest states are too close to rank with confidence."]}, "run_times": {"this_property": ["Our DFT code, HSE06 single point with band energies (6 atoms, 64 k-points, bands at 3 k-points, spin-polarised): 19 s on 16 vCPUs (Intel Xeon)."]}}